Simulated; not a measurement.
{"property": "hyperfine couplings of a paramagnetic defect, as ESR and ENDOR would see them", "host": "bixbyite In₂O₃", "formula": "In2O3", "defect": "Fe on a site of In", "symbol": "Fe_In", "charge": 1, "spin_S": "2", "lies_on": "site 2 of In's 2 kinds (6 O at a mean 2.19 Å in the crystal)", "method": "Every coupling is calculated by DFT, and not measured, in the plane-wave PAW program VASP 6.6.1 (a patched build), with the tensors as in Szász, Hornos, Marsman and Gali (Phys. Rev. B 88, 075202). Each is under its method's name: the screened hybrid HSE06; DD-PBE0, an unscreened hybrid with a share of 1/ε∞ = 0.232 of exact exchange (with ε∞ from r²SCAN in our DFT code); the meta-GGA r²SCAN; or the GGA PBEsol. With less exact exchange a trapped carrier tends to spread further. The cell has 160 sites, on r²SCAN's lattice from our DFT code, with the Γ point alone, a cutoff of 400 eV and the PAW files Fe_pv, In_d and O. The starting structure and the spin came from an earlier search over sites, shapes and spins, in r²SCAN and HSE06 in our DFT code. HSE06 relaxed it at that spin, aiming at forces under 0.05 eV/Å. Each method was then made self-consistent at that one structure and spin, from HSE06's orbitals. The contact term includes VASP's perturbative term for the core's polarisation at Fe and O, which VASP finds with a GGA's potential in every method. It leaves out the frozen core's polarisation at In. No zero-field splitting is given, since this method can't give one for spins on heavier atoms or on separate anions. The calculation is scalar-relativistic, with no spin–orbit coupling, and so has no g shift and no orbital term. It has no vibrations either. Nuclear spins, moments and abundances are from EasySpin's table, after Stone (IAEA INDC(NDS)-0658 and 0650).", "lab_check": "For transition-metal guests' own nuclei, the method missed its check against 28 measured couplings: HSE06's median error in a coupling's size was 39%, with 8 within 30%. DD-PBE0's was 39%, r²SCAN's 51% and PBEsol's 48%. Even the 16 d³ and d⁵ ions of V to Fe, which have little orbital moment, were all too small in size in HSE06, by 30 to 57%. The 5 d⁷ and d⁸ ions of Co, Ni and Cu, whose orbital term is left out, were all too large, by 15 to 216%. For nuclei other than transition-metal guests' own, the method passed its check against 73 measured couplings of 45 centres: HSE06's median error in a coupling's size was 7%, with 65 within 30%. DD-PBE0's was 7%, r²SCAN's 10% and PBEsol's 19%. HSE06's median error in 16 measured quadrupole couplings' sizes was 8%, and 58 of 71 centres had the point group of their source's model. Signs weren't checked, and many of the measured values were read from abstracts or from others' tables. Another 8 measured centres have no finished calculation.", "known_error": "In tests in HSE06 on a few centres, the largest coupling of the atom with the most spin changed by up to 7% in a cell twice as large (5 centres, in SiC, AlN, Si₃N₄ and HfO₂), by up to 3% with a higher cutoff and finer grids (9 centres), and by under 1% when relaxed further (10). In the first two of those tests, weaker couplings changed by up to 11% and 6%. All of those were at the Γ point. For five more centres in smaller cells of InGaZnO₄, In₂O₃ and ZnO, three of them at a mean-value point, the higher cutoff and finer grids changed none by over 4%. In narrower gaps the spin reaches further, and the errors are larger: for Se⁺ in Si, in PBEsol, 512 sites on a mesh changed the nearest Si's coupling by about 20%, and a weaker one by over a factor of two. Each PAW file was tested on a few small radicals or free ions, against all-electron X2C in PySCF in the same functional, with the coupling's operator by our own code. Each isotope below has VASP's error in a for the worst test with s-like spin, and for the worst with pure p or d spin, whose a comes from polarisation alone, where there was such a test. Those errors are percentages of the all-electron HSE06 value, and a positive one lies on the side away from zero. With p or d spin, much of r²SCAN's and PBEsol's difference from HSE06 in a is this error in the core's treatment, so b and the atoms' spins compare the functionals more fairly. The field gradients weren't tested in that way. Quadrupole couplings of B, Zn, Ga, Ge and In may be somewhat off. Searching 47 defects again, with three times the random moves, found a state that was over 0.1 eV lower at 5 of their 154 stable charges (3%), all in oxides.", "definitions": "Couplings are for H = S·A·I, with the state's whole spin S, and include the sign of the isotope's magnetic moment. The isotropic part a is the contact term. The axial part b is half of the dipolar principal value of largest size, so an axial tensor has a + 2b along its axis and a − b across it. At g = 2, 28.0 MHz splits a line by 1 mT. Vzz is the electric field gradient's principal value of largest size, and η is |Vxx − Vyy|/|Vzz|. In the methods other than HSE06, b and Vzz are from the principal values whose axes lie nearest to HSE06's. An atom's spin is the net spin, in electrons, of all the space that is nearer to it than to any other atom, so a vacancy's is shared among its neighbours. The parts by angular momentum are those within its PAW sphere, which misses much of a diffuse orbital and can take in some of a neighbour's. Places are in Å from the defect's middle. They and the axes are in the Cartesian frame of the primitive cell below. A small v is a vacancy.", "notes": ["Another state, with S = 3, was relaxed too, and in HSE06 lies 0.22 eV above this one.", "Spin lies in the d shell of Fe. Except in high-spin d⁵ and octahedral d³, the missing orbital term can change its couplings by up to a factor of three, or even their sign."], "structure_in_HSE06": {"in_words": "One Fe lies on a 6-fold site of In, with 6 O at 1.87 to 2.15 Å.", "atoms_as_element_x_y_z_spin": ["Fe 0.00 0.00 0.00 3.77", "O 1.35 0.83 -0.99 -0.02", "O 1.35 -0.83 0.99 -0.02", "O -1.18 -1.26 1.07 -0.01", "O -1.18 1.26 -1.07 -0.01", "O -0.74 -1.32 -1.53 0.13", "O -0.75 1.32 1.53 0.13"]}, "spin_on_all_atoms_by_element": {"HSE06": {"Fe": 3.77, "In": 0.04, "O": 0.19}, "DD-PBE0": {"Fe": 3.73, "In": 0.04, "O": 0.23}, "r²SCAN": {"Fe": 3.54, "In": 0.04, "O": 0.42}, "PBEsol": {"Fe": 3.28, "In": 0.05, "O": 0.66}}, "isotopes": {"⁵⁷Fe": {"I": "1/2", "γ/2π_MHz/T": 1.379, "natural_abundance_percent": 2.119, "tests_on_radicals": {"with pure d spin": {"all_electron_a_in_HSE06_MHz": -40.0, "VASP's_error_percent": {"HSE06": -3, "r²SCAN": 23, "PBEsol": 2}}}}, "¹⁷O": {"I": "5/2", "γ/2π_MHz/T": -5.774, "Q_barn": -0.0256, "natural_abundance_percent": 0.038, "tests_on_radicals": {"with s-like spin": {"all_electron_a_in_HSE06_MHz": -275, "VASP's_error_percent": {"HSE06": 3, "r²SCAN": 15, "PBEsol": 6}}, "with pure p spin": {"all_electron_a_in_HSE06_MHz": -58.8, "VASP's_error_percent": {"HSE06": 5, "r²SCAN": 69, "PBEsol": 19}}, "VASP's_error_in_b_in_HSE06_percent": 2}}, "¹¹⁵In": {"I": "9/2", "γ/2π_MHz/T": 9.386, "Q_barn": 0.77, "natural_abundance_percent": 95.71, "tests_on_radicals": {"with s-like spin": {"all_electron_a_in_HSE06_MHz": 3007, "VASP's_error_percent": {"HSE06": -3, "r²SCAN": 0, "PBEsol": 1}}, "with pure p spin": {"all_electron_a_in_HSE06_MHz": -489, "VASP's_error_percent": {"HSE06": -3, "r²SCAN": 2, "PBEsol": -2}}, "VASP's_error_in_b_in_HSE06_percent": 0}}}, "about_the_shells": "No symmetry was imposed on the runs. The approximate point group has those of the crystal's operations that keep the nearby atoms within 0.07 Å (0.2 Å in a flexible network, if its bonds match), and the main spins and their couplings within 15%, in HSE06 or on a mesh if one was run. Spins and tensors are averaged over it, since the supercell and its k-point often have less symmetry than the defect. Where they split like nuclei by more than that, the group found is too low. A shell is the nuclei of one element that lie about as far from the defect's middle and whose principal values match within about 5% of the largest, by symmetry or by chance. Its values are their mean, and its place, neighbours and axis are those of one of them. Only the defect's own atoms, those with the most spin and the most strongly coupled are given, and none that lies nearly as close to the defect's image in the next cell. The values are for one frozen structure, whose spin can be gathered on fewer atoms than ESR finds. A real centre that hops or tunnels between like distortions shows their average, and one on another of the host's sites may differ.", "approximate_point_group": "C2", "shells": [{"nucleus": "⁵⁷Fe", "count": 1, "role": "the defect's own and the one with the most spin in HSE06", "place_Å": "0.00 0.00 0.00", "neighbours": "6 O at 1.87 to 2.15 Å", "spin_on_each_atom": {"HSE06": 3.772, "DD-PBE0": 3.734, "r²SCAN": 3.538, "PBEsol": 3.281}, "spin_in_its_sphere_in_HSE06": {"s": 0.023, "p": 0.029, "d": 3.68}, "isotropic_a_MHz": {"HSE06": -14.8, "DD-PBE0": -14.8, "r²SCAN": -11.6, "PBEsol": -11.8}, "core's_part_of_a_in_HSE06_MHz": -32.6, "axial_b_MHz": {"HSE06": 2.5, "DD-PBE0": 2.59, "r²SCAN": 2.81, "PBEsol": 3.22}, "principal_values_in_HSE06_MHz": [-17.5, -17.0, -9.75], "axis_of_b_in_HSE06": "0.00 0.75 0.66"}, {"nucleus": "¹⁷O", "count": 2, "place_Å": "-0.74 -1.32 -1.53", "from_the_nearest_atom_with_the_most_spin_Å": 2.15, "neighbours": "3 In at 2.14 to 2.22 Å and 1 Fe at 2.15 Å", "spin_on_each_atom": {"HSE06": 0.128, "DD-PBE0": 0.131, "r²SCAN": 0.145, "PBEsol": 0.153}, "spin_in_its_sphere_in_HSE06": {"s": 0.008, "p": 0.106}, "isotropic_a_MHz": {"HSE06": -15.0, "DD-PBE0": -15.0, "r²SCAN": -17.4, "PBEsol": -15.1}, "core's_part_of_a_in_HSE06_MHz": 4.29, "axial_b_MHz": {"HSE06": -4.87, "DD-PBE0": -4.94, "r²SCAN": -5.16, "PBEsol": -4.87}, "principal_values_in_HSE06_MHz": [-24.7, -10.4, -9.83], "axis_of_b_in_HSE06": "0.40 0.61 0.69", "quadrupole_coupling_eQVzz/h_MHz": {"HSE06": 2.05, "DD-PBE0": 2.06, "r²SCAN": 2.08, "PBEsol": 2.03}, "η_in_HSE06": 0.47}, {"nucleus": "¹¹⁵In", "count": 2, "place_Å": "0.28 2.16 -2.51", "from_the_nearest_atom_with_the_most_spin_Å": 3.33, "neighbours": "6 O at 2.12 to 2.29 Å", "spin_on_each_atom": {"HSE06": 0.005, "DD-PBE0": 0.005, "r²SCAN": 0.005, "PBEsol": 0.006}, "spin_in_its_sphere_in_HSE06": {"s": 0.003, "p": 0.004}, "isotropic_a_MHz": {"HSE06": 15.5, "DD-PBE0": 15.2, "r²SCAN": 13.4, "PBEsol": 13.4}, "axial_b_MHz": {"HSE06": 1.12, "DD-PBE0": 1.14, "r²SCAN": 1.2, "PBEsol": 1.45}, "principal_values_in_HSE06_MHz": [17.8, 14.4, 14.4], "axis_of_b_in_HSE06": "-0.10 -0.60 0.79", "quadrupole_coupling_eQVzz/h_MHz": {"HSE06": 121, "DD-PBE0": 121, "r²SCAN": 116, "PBEsol": 115}, "η_in_HSE06": 0.97}, {"nucleus": "¹⁷O", "count": 2, "place_Å": "1.35 -0.83 0.99", "from_the_nearest_atom_with_the_most_spin_Å": 1.87, "neighbours": "1 Fe at 1.87 Å and 3 In at 2.29 to 2.39 Å", "spin_on_each_atom": {"HSE06": -0.018, "DD-PBE0": -0.009, "r²SCAN": 0.045, "PBEsol": 0.099}, "spin_in_its_sphere_in_HSE06": {"s": 0.002, "p": -0.029}, "isotropic_a_MHz": {"HSE06": -5.69, "DD-PBE0": -5.49, "r²SCAN": -6.37, "PBEsol": -4.0}, "core's_part_of_a_in_HSE06_MHz": -0.96, "axial_b_MHz": {"HSE06": 5.31, "DD-PBE0": 5.1, "r²SCAN": 3.94, "PBEsol": 3.42}, "principal_values_in_HSE06_MHz": [-13.4, -8.57, 4.92], "axis_of_b_in_HSE06": "0.67 -0.43 0.61", "quadrupole_coupling_eQVzz/h_MHz": {"HSE06": -6.21, "DD-PBE0": -6.08, "r²SCAN": -5.16, "PBEsol": -4.31}, "η_in_HSE06": 0.46}, {"nucleus": "¹¹⁵In", "count": 2, "place_Å": "2.83 0.04 2.54", "from_the_nearest_atom_with_the_most_spin_Å": 3.81, "neighbours": "6 O at 2.16 to 2.32 Å", "spin_on_each_atom": {"HSE06": 0.003, "DD-PBE0": 0.003, "r²SCAN": 0.003, "PBEsol": 0.003}, "spin_in_its_sphere_in_HSE06": {"s": 0.002, "p": 0.002}, "isotropic_a_MHz": {"HSE06": 10.8, "DD-PBE0": 10.2, "r²SCAN": 8.47, "PBEsol": 7.06}, "axial_b_MHz": {"HSE06": 0.54, "DD-PBE0": 0.55, "r²SCAN": 0.61, "PBEsol": 0.72}, "principal_values_in_HSE06_MHz": [11.9, 10.4, 10.2], "axis_of_b_in_HSE06": "0.74 0.19 0.65", "quadrupole_coupling_eQVzz/h_MHz": {"HSE06": 187, "DD-PBE0": 187, "r²SCAN": 176, "PBEsol": 178}, "η_in_HSE06": 0.47}, {"nucleus": "¹¹⁵In", "count": 2, "place_Å": "2.85 2.56 -0.31", "from_the_nearest_atom_with_the_most_spin_Å": 3.85, "neighbours": "6 O at 2.12 to 2.39 Å", "spin_on_each_atom": {"HSE06": 0.003, "DD-PBE0": 0.003, "r²SCAN": 0.003, "PBEsol": 0.004}, "spin_in_its_sphere_in_HSE06": {"s": 0.001, "p": 0.002}, "isotropic_a_MHz": {"HSE06": 6.73, "DD-PBE0": 6.23, "r²SCAN": 4.5, "PBEsol": 3.42}, "axial_b_MHz": {"HSE06": 0.66, "DD-PBE0": 0.68, "r²SCAN": 0.75, "PBEsol": 0.92}, "principal_values_in_HSE06_MHz": [8.06, 6.18, 5.96], "axis_of_b_in_HSE06": "0.68 0.72 0.15", "quadrupole_coupling_eQVzz/h_MHz": {"HSE06": 250, "DD-PBE0": 250, "r²SCAN": 239, "PBEsol": 241}, "η_in_HSE06": 0.4}, {"nucleus": "¹⁷O", "count": 2, "place_Å": "-1.18 1.26 -1.07", "from_the_nearest_atom_with_the_most_spin_Å": 2.03, "neighbours": "1 Fe at 2.03 Å and 3 In at 2.17 to 2.24 Å", "spin_on_each_atom": {"HSE06": -0.015, "DD-PBE0": -0.012, "r²SCAN": 0.001, "PBEsol": 0.019}, "spin_in_its_sphere_in_HSE06": {"s": 0.002, "p": -0.02}, "isotropic_a_MHz": {"HSE06": -4.48, "DD-PBE0": -4.39, "r²SCAN": -4.4, "PBEsol": -3.18}, "core's_part_of_a_in_HSE06_MHz": -0.75, "axial_b_MHz": {"HSE06": 0.77, "DD-PBE0": 0.69, "r²SCAN": 0.37, "PBEsol": 0.23}, "principal_values_in_HSE06_MHz": [-5.6, -4.9, -2.93], "axis_of_b_in_HSE06": "-0.50 0.71 -0.50", "quadrupole_coupling_eQVzz/h_MHz": {"HSE06": -2.85, "DD-PBE0": -2.84, "r²SCAN": -2.72, "PBEsol": -2.3}, "η_in_HSE06": 0.16}, {"nucleus": "¹¹⁵In", "count": 2, "place_Å": "-2.22 0.04 2.53", "from_the_nearest_atom_with_the_most_spin_Å": 3.36, "neighbours": "6 O at 2.17 to 2.21 Å", "spin_on_each_atom": {"HSE06": 0.003, "DD-PBE0": 0.003, "r²SCAN": 0.003, "PBEsol": 0.004}, "spin_in_its_sphere_in_HSE06": {"s": 0.001, "p": 0.002}, "isotropic_a_MHz": {"HSE06": 3.34, "DD-PBE0": 3.35, "r²SCAN": 3.56, "PBEsol": 6.62}, "axial_b_MHz": {"HSE06": 0.58, "DD-PBE0": 0.58, "r²SCAN": 0.58, "PBEsol": 0.61}, "principal_values_in_HSE06_MHz": [4.5, 3.14, 2.39], "axis_of_b_in_HSE06": "-0.64 0.13 0.76", "quadrupole_coupling_eQVzz/h_MHz": {"HSE06": 168, "DD-PBE0": 167, "r²SCAN": 156, "PBEsol": 159}, "η_in_HSE06": 0.13}], "agreement_between_methods": {"about": "Each is against HSE06. The overlap is 1 − Σ|s − s′|/Σ(|s| + |s′|) over all atoms, and is 1 where their spins are the same. The counts and the mean are over the shells above that have a principal value of 5 MHz or more in HSE06, and the mean is of the changes' sizes, in the principal value whose axis lies nearest to that of HSE06's largest. DD-PBE0 has nearly HSE06's share of exact exchange in this host, so their agreement is little test.", "DD-PBE0": {"overlap_of_the_atoms'_spins": 0.99, "shells_with_the_same_sign_of_a": "7 of 7", "same_strongest_shell": true, "mean_change_in_the_largest_principal_value_percent": 3}, "r²SCAN": {"overlap_of_the_atoms'_spins": 0.94, "shells_with_the_same_sign_of_a": "7 of 7", "same_strongest_shell": true, "mean_change_in_the_largest_principal_value_percent": 13}, "PBEsol": {"overlap_of_the_atoms'_spins": 0.88, "shells_with_the_same_sign_of_a": "7 of 7", "same_strongest_shell": true, "mean_change_in_the_largest_principal_value_percent": 19}}, "host_crystal": {"space_group": "Ia-3", "primitive_cell_Å": ["5.0785 5.0785 5.0785", "5.0785 -5.0785 -5.0785", "-5.0785 5.0785 -5.0785"], "supercell_matrix": [[-1, 1, 0], [-1, -1, -2], [-1, -2, -1]], "nearest_image_Å": 14.4}, "run_times": ["a rough start in PBEsol or PBEsol+U, an HSE06 relaxation, and the couplings in HSE06 and then in the three other methods, in VASP (160 atoms): 7,729 s on 32 vCPUs (Intel Xeon).", "a rough start in PBEsol or PBEsol+U and an HSE06 relaxation of the other state, in VASP (160 atoms): 2,690 s on 32 vCPUs (AMD EPYC)."]}